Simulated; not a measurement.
{"material": "amorphous SiO₂/largely crystalline HfO₂ with an oxide layer of 75% Rb and 25% Ta", "family": "dipole layers between amorphous silica and largely crystalline hafnia", "design": {"dopant": "Ta", "codopant": "Rb", "share": 75}, "added_cations_1e14_per_cm2": {"Rb": 5.44, "Ta": 1.81}, "method": "Learned potentials made this structure. NEP89 quenched the two films, and PET-MAD relaxed them, and then, with every mass set to 25 u, melted the middle of the stack at 5000 K, held it at 3200 K for 4.5 ps, cooled it to 1400 K in 9 ps and then to 100 K, and relaxed it. r²SCAN at 500 eV (PAW, Γ point, dipole correction) then relaxed it for up to 12 steps, towards 0.12 eV/Å. Atoms tagged 0 stayed where the potentials put them, and those tagged 2 moved as one body. The undoped stacks' and crystalline oxides' values were calculated beforehand in the DFT code, with the same PAW files. A threshold shift is the vacuum step of a blank, which is the same stack with a layer of HfO₂, less this stack's.", "check_against_measurements": "This method missed its check: for six elements, differences between mean shifts were 0.32 V off, where 0.25 was allowed and predicting no change gives 0.44. That supports a large change's direction, and not its size. The other quantities are unchecked. No measured shift was compared for Rb.", "limits": "There is no silicon channel, gate metal or fixed charge, and the layer was put at the interface by hand. The potentials have no explicit long-range electrostatics. PET-MAD's energies favour large dipoles more than r²SCAN's do, so it probably exaggerates differences between layers. The slab's free faces can set its gap. The melt's height is fixed by an assumed volume for each oxide, which the added thickness mostly repeats.", "note": "This is one small glass. Its step scatters from glass to glass by 0.6 to 1.2 V, depending on the layer, so only the mean of many is a prediction. A state's shares are as the DFT code divides it among the atoms, and another division would give other shares.", "zero_of_the_shifts": "The blank only adds HfO₂ to HfO₂, which should shift nothing, yet its vacuum step lies 0.26 ± 0.05 V from that of the stack with no layer, for an unknown cause. So the zero of these shifts is unsure by about that much, and those from the blank were mostly more negative than the measured ones.", "threshold_shift_of_all_cells_V": {"mean": -1.514, "standard_error": 0.102, "cells": 122, "mean_from_the_stack_with_no_layer": -1.242}, "r2SCAN": {"vacuum_step_hafnia_less_silica_eV": -0.147, "slab_gap_eV": 4.204, "highest_filled_state_shares": {"Si": 0.0, "O": 0.95, "Hf": 0.05, "Rb": 0.0, "Ta": 0.0}, "lowest_empty_state_shares": {"Si": 0.17, "O": 0.65, "Hf": 0.05, "Rb": 0.11, "Ta": 0.02}, "threshold_shift_V": -1.77, "largest_force_left_eV_per_angstrom": 0.101, "dopants": {"Rb": {"effective_coordination_number": 4.96, "oxygen_bond_angstrom": 2.845, "share_of_its_oxygens_on_Si": 0.36, "share_of_its_oxygens_on_Hf": 0.64}, "Ta": {"effective_coordination_number": 4.06, "oxygen_bond_angstrom": 1.875, "share_of_its_oxygens_on_Si": 0.11, "share_of_its_oxygens_on_Hf": 0.67}}, "Si_O_Si_bridges": 46, "oxygens_on_one_Si": 4, "O_O_bonds": 0}, "structure_from_the_learned_potentials": {"cell_angstrom": [10.5, 10.5, 29.0], "elements": "Si Si O O Si O Si O O O O O Si O O O Si O O O O Si O O Si O O O O O Si O O O O O O Si O O Si O O O Si O O O O O O Si O Si O O O Si O Si Si O Si Si Si Si Si O Si O Si O O O O Hf O Hf O O Hf O O Hf Hf Hf O Hf Hf O Hf O O O O O O O O Hf Hf O O O Hf Hf O Hf O O O O O Hf O O Hf Hf O O O Hf O O O O O Hf O O O Hf Hf O O O O Hf Hf Hf O O O O Rb O Rb Rb O O Ta Rb O Rb O O Ta O O Rb", "tags": "1110110010101001010011110011100110001110111001110010000001111010000001102221222211111211211112222121222122122211211222111121112111222122112121211111111111111111", "positions_angstrom": [[9.751, 7.45, 12.706], [9.809, 4.717, 11.169], [9.199, 7.75, 9.778], [8.092, 8.083, 7.496], [0.202, 2.878, 8.882], [8.268, 7.828, 12.166], [3.524, 4.917, 7.522], [3.116, 3.634, 6.577], [1.842, 9.402, 10.172], [4.098, 6.416, 5.03], [4.223, 3.106, 11.08], [0.769, 2.7, 5.601], [1.767, 8.889, 11.748], [2.774, 8.664, 6.0], [2.64, 6.227, 7.163], [7.714, 1.558, 9.406], [5.498, 5.743, 5.662], [0.093, 4.332, 9.756], [1.29, 6.825, 5.074], [4.812, 10.078, 5.594], [4.183, 8.306, 9.952], [4.474, 4.527, 10.271], [10.286, 6.002, 12.07], [3.789, 0.446, 10.507], [6.309, 0.128, 5.788], [5.06, 5.32, 7.169], [2.562, 7.472, 11.82], [4.298, 5.769, 11.245], [3.393, 4.564, 9.08], [6.863, 2.955, 7.231], [2.055, 2.389, 6.557], [5.171, 1.987, 8.972], [2.381, 9.904, 12.807], [10.346, 6.828, 7.415], [1.585, 2.335, 8.115], [8.13, 5.674, 8.509], [1.968, 4.282, 19.445], [7.504, 0.738, 10.792], [6.077, 1.255, 11.406], [6.619, 6.899, 5.606], [10.118, 1.832, 11.747], [10.493, 1.824, 10.128], [6.745, 7.018, 10.214], [3.594, 10.123, 8.029], [2.75, 7.057, 5.769], [8.211, 4.912, 10.972], [5.991, 4.514, 9.71], [5.181, 7.983, 12.426], [6.418, 1.572, 5.029], [9.166, 7.465, 5.174], [8.653, 1.107, 11.84], [3.431, 10.082, 6.423], [10.021, 4.987, 5.664], [7.791, 7.989, 5.889], [2.642, 0.963, 6.059], [6.151, 4.342, 5.055], [6.517, 0.387, 7.373], [4.158, 7.43, 11.395], [0.23, 8.612, 12.195], [3.349, 9.656, 9.582], [4.782, 1.681, 10.503], [9.66, 3.036, 7.584], [7.23, 5.51, 9.83], [9.029, 7.041, 8.336], [10.364, 6.546, 5.804], [6.956, 3.012, 5.598], [6.589, 1.735, 8.259], [8.534, 3.008, 5.202], [9.867, 3.431, 6.009], [9.991, 3.438, 12.146], [7.843, 8.135, 10.65], [7.341, 9.453, 5.336], [6.005, 7.421, 23.965], [8.397, 9.17, 21.958], [3.197, 0.42, 23.912], [0.219, 3.735, 18.675], [5.676, 2.171, 22.154], [9.814, 0.417, 22.443], [6.004, 0.421, 23.965], [3.148, 9.172, 21.955], [0.474, 7.357, 18.732], [9.594, 3.756, 20.401], [1.951, 7.218, 20.101], [3.213, 2.33, 19.776], [8.166, 5.725, 19.84], [7.149, 9.17, 23.542], [1.278, 9.328, 18.848], [8.066, 2.24, 19.899], [4.563, 7.421, 22.438], [4.004, 9.047, 17.994], [3.241, 7.918, 16.625], [9.268, 2.15, 18.272], [2.206, 8.921, 15.341], [5.676, 5.67, 22.153], [3.147, 2.172, 21.956], [0.755, 0.417, 23.968], [3.147, 5.674, 21.956], [9.63, 0.327, 20.284], [8.445, 3.922, 23.917], [3.147, 9.003, 19.831], [1.901, 5.668, 23.543], [6.004, 3.922, 23.967], [0.426, 9.169, 22.155], [2.723, 1.448, 14.833], [7.15, 5.67, 23.543], [1.9, 2.168, 23.543], [9.771, 5.574, 18.564], [7.15, 2.17, 23.543], [0.755, 3.919, 23.971], [3.196, 3.92, 23.911], [7.25, 7.444, 19.447], [4.419, 7.476, 20.342], [8.397, 2.172, 21.959], [1.347, 0.048, 14.469], [7.391, 9.66, 10.47], [3.197, 7.421, 23.914], [9.813, 7.418, 22.443], [4.564, 3.922, 22.439], [3.889, 0.43, 20.239], [1.355, 1.885, 19.02], [4.471, 6.656, 15.643], [3.384, 5.724, 19.779], [0.425, 5.668, 22.156], [3.816, 2.25, 17.873], [9.542, 7.407, 14.296], [9.635, 7.584, 20.284], [0.424, 2.169, 22.158], [2.309, 2.336, 16.572], [7.196, 3.998, 19.515], [8.984, 9.615, 17.894], [0.757, 7.418, 23.968], [1.902, 9.167, 23.542], [9.813, 3.918, 22.444], [7.303, 8.72, 15.715], [8.446, 7.421, 23.918], [8.446, 0.419, 23.916], [0.714, 3.563, 16.739], [8.124, 9.24, 19.807], [4.564, 0.422, 22.44], [0.074, 0.405, 18.383], [5.675, 9.171, 22.152], [7.064, 0.465, 19.716], [8.397, 5.673, 21.958], [0.962, 0.746, 16.575], [5.839, 0.388, 17.322], [9.816, 10.158, 14.911], [4.988, 10.182, 13.749], [0.984, 5.784, 15.237], [3.25, 4.002, 15.715], [2.179, 6.645, 17.645], [4.707, 4.944, 16.438], [2.401, 3.548, 13.03], [6.269, 4.257, 15.854], [6.708, 6.455, 13.991], [0.548, 1.284, 12.894], [4.325, 3.912, 20.387], [9.101, 8.719, 15.845], [10.236, 7.592, 16.861], [4.654, 5.424, 18.226], [8.799, 2.567, 15.453]]}, "structure_after_r2SCAN": {"cell_angstrom": [10.5, 10.5, 29.0], "elements": "Si Si O O Si O Si O O O O O Si O O O Si O O O O Si O O Si O O O O O Si O O O O O O Si O O Si O O O Si O O O O O O Si O Si O O O Si O Si Si O Si Si Si Si Si O Si O Si O O O O Hf O Hf O O Hf O O Hf Hf Hf O Hf Hf O Hf O O O O O O O O Hf Hf O O O Hf Hf O Hf O O O O O Hf O O Hf Hf O O O Hf O O O O O Hf O O O Hf Hf O O O O Hf Hf Hf O O O O Rb O Rb Rb O O Ta Rb O Rb O O Ta O O Rb", "tags": "1110110010101001010011110011100110001110111001110010000001111010000001102221222211111211211112222121222122122211211222111121112111222122112121211111111111111111", "positions_angstrom": [[9.8, 7.389, 12.694], [9.84, 4.653, 11.162], [9.214, 7.752, 9.769], [8.092, 8.083, 7.496], [0.201, 2.848, 8.881], [8.321, 7.814, 12.173], [3.524, 4.917, 7.522], [3.116, 3.634, 6.577], [1.86, 9.348, 10.136], [4.098, 6.416, 5.03], [4.238, 3.084, 11.064], [0.769, 2.7, 5.601], [1.805, 8.822, 11.708], [2.774, 8.664, 6.0], [2.64, 6.227, 7.163], [7.722, 1.54, 9.395], [5.498, 5.743, 5.662], [0.115, 4.291, 9.743], [1.29, 6.825, 5.074], [4.812, 10.078, 5.594], [4.224, 8.288, 9.933], [4.497, 4.502, 10.264], [10.312, 5.958, 12.013], [3.796, 0.422, 10.499], [6.309, 0.128, 5.788], [5.06, 5.32, 7.169], [2.594, 7.404, 11.759], [4.36, 5.745, 11.235], [3.408, 4.559, 9.077], [6.863, 2.955, 7.231], [2.055, 2.389, 6.557], [5.171, 1.968, 8.966], [2.467, 9.823, 12.744], [10.346, 6.828, 7.415], [1.585, 2.335, 8.115], [8.13, 5.674, 8.509], [2.238, 4.088, 19.378], [7.521, 0.719, 10.785], [6.093, 1.237, 11.394], [6.619, 6.899, 5.606], [10.163, 1.765, 11.746], [10.51, 1.778, 10.114], [6.783, 6.977, 10.25], [3.594, 10.123, 8.029], [2.75, 7.057, 5.769], [8.238, 4.823, 10.954], [6.012, 4.48, 9.693], [5.217, 7.96, 12.41], [6.418, 1.572, 5.029], [9.166, 7.465, 5.174], [8.673, 1.083, 11.83], [3.431, 10.082, 6.423], [10.021, 4.987, 5.664], [7.791, 7.989, 5.889], [2.642, 0.963, 6.059], [6.151, 4.342, 5.055], [6.517, 0.387, 7.373], [4.197, 7.402, 11.378], [0.28, 8.554, 12.19], [3.369, 9.629, 9.576], [4.79, 1.654, 10.499], [9.66, 3.036, 7.584], [7.254, 5.472, 9.841], [9.029, 7.041, 8.336], [10.364, 6.546, 5.804], [6.956, 3.012, 5.598], [6.589, 1.735, 8.259], [8.534, 3.008, 5.202], [9.867, 3.431, 6.009], [10.048, 3.376, 12.137], [7.87, 8.115, 10.668], [7.341, 9.453, 5.336], [6.266, 7.249, 23.899], [8.658, 8.998, 21.892], [3.458, 0.248, 23.847], [0.476, 3.57, 18.614], [5.936, 1.999, 22.088], [10.075, 0.245, 22.377], [6.265, 0.249, 23.899], [3.408, 9.0, 21.89], [0.703, 7.191, 18.629], [9.859, 3.587, 20.336], [2.212, 7.011, 19.954], [3.487, 2.166, 19.69], [8.442, 5.554, 19.785], [7.409, 8.998, 23.477], [1.494, 9.164, 18.798], [8.316, 2.071, 19.851], [4.824, 7.249, 22.372], [4.177, 8.797, 17.89], [3.442, 7.692, 16.478], [9.522, 1.984, 18.228], [2.35, 8.729, 15.253], [5.936, 5.498, 22.087], [3.408, 2.0, 21.89], [1.016, 0.245, 23.903], [3.408, 5.502, 21.89], [9.882, 0.167, 20.224], [8.706, 3.75, 23.851], [3.383, 8.818, 19.749], [2.161, 5.496, 23.477], [6.265, 3.75, 23.901], [0.686, 8.997, 22.089], [2.877, 1.235, 14.804], [7.41, 5.498, 23.478], [2.161, 1.996, 23.477], [10.032, 5.395, 18.5], [7.41, 1.998, 23.478], [1.016, 3.747, 23.905], [3.456, 3.748, 23.846], [7.509, 7.269, 19.399], [4.666, 7.304, 20.273], [8.657, 2.0, 21.893], [1.46, -0.128, 14.457], [7.408, 9.638, 10.477], [3.457, 7.249, 23.848], [10.073, 7.246, 22.378], [4.824, 3.75, 22.373], [4.135, 0.252, 20.131], [1.657, 1.706, 18.838], [4.607, 6.354, 15.517], [3.661, 5.533, 19.739], [0.685, 5.497, 22.091], [4.102, 2.161, 17.776], [9.617, 7.264, 14.272], [9.892, 7.407, 20.218], [0.685, 1.997, 22.092], [2.496, 2.139, 16.55], [7.464, 3.835, 19.464], [9.181, 9.471, 17.826], [1.017, 7.246, 23.902], [2.162, 8.995, 23.476], [10.073, 3.746, 22.378], [7.408, 8.532, 15.724], [8.706, 7.249, 23.852], [8.707, 0.247, 23.85], [0.917, 3.38, 16.667], [8.364, 9.061, 19.775], [4.825, 0.25, 22.374], [0.291, 0.235, 18.33], [5.936, 8.999, 22.087], [7.319, 0.294, 19.67], [8.657, 5.501, 21.892], [1.105, 0.564, 16.495], [6.039, 0.157, 17.306], [9.919, 9.982, 14.879], [5.104, 10.144, 13.75], [1.073, 5.607, 15.144], [3.395, 3.771, 15.618], [2.307, 6.478, 17.444], [4.864, 4.67, 16.361], [2.468, 3.325, 13.076], [6.431, 4.023, 15.745], [6.773, 6.309, 13.9], [0.588, 1.183, 12.879], [4.6, 3.73, 20.317], [9.206, 8.574, 15.854], [10.353, 7.408, 16.799], [4.838, 5.27, 18.12], [8.953, 2.384, 15.444]]}, "run_times": ["melt and quench of 2 cells with the learned potential PET-MAD, 64 runs (160 atoms): 2,483 to 6,581 s each on 4 vCPUs (AMD EPYC, Intel Xeon).", "r²SCAN relaxation, 122 runs (160 atoms): 119 to 1,539 s each on 16 vCPUs (AMD EPYC, Intel Xeon).", "HSE06 single point, 3 runs (160 atoms): 380 to 467 s each on 16 vCPUs (AMD EPYC)."]}